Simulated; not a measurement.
{"formula": "Ca2Zn5Al3", "space_group": "Ibam", "property": "Bader charges", "method": {"name": "r²SCAN, with Bader's analysis of the density", "program": "our DFT code", "known_error": "In our tests on over 100 crystals, our DFT code's and VASP's mean charges of an element differed by 0.01 e in the median, and by about 0.3 e at most, in perchlorates, where our DFT code's match a calculation with all the electrons."}, "notes": ["Sites are numbered by element in the order of the structure's list, and are given only where an element's atoms differ by 0.05 e or more.", "A Bader charge is not an oxidation state: in a salt it's usually smaller, and in an alloy it also counts how the atoms share the space.", "Our own script averages the atoms' charges, and gives any maximum of the density on a bond between two like atoms of a non-metal or metalloid to those atoms.", "Electrons between the atoms, as in an electride, count as an atom's unless the density has a maximum there."], "values": {"mean_charges_e": {"Ca": 1.38, "Zn": -0.92, "Al": 0.62}, "charges_of_unlike_sites_e": {"Zn1": -1.0, "Zn2": -0.59, "Zn3": -1.22, "Al1": 0.72, "Al2": 0.57}, "mean_basin_volumes_Å3": {"Ca": 14.5, "Zn": 22.8, "Al": 16.2}}, "structure": {"cell": {"a": 10.879, "b": 11.868, "c": 5.933}, "sites": [["Ca", "8j", 0.2454, 0.1245, 0], ["Zn", "4a", 0, 0, 0.25], ["Zn", "8g", 0, 0.2608, 0.25], ["Zn", "8j", 0.1411, 0.3766, 0], ["Al", "4b", 0.5, 0, 0.25], ["Al", "8j", 0.129, 0.8706, 0]], "relaxed_in": "r²SCAN", "starting_structure": "a calculated one from the Alexandria database"}, "ground_state": {"method": "r²SCAN", "program": "our DFT code", "energy_above_hull_meV_per_atom": 49, "magnetic_order": "none"}, "run_times": {"this_property": ["Our DFT code, r²SCAN single point with Bader charges (20 atoms, 288 k-points): 38 s on 16 vCPUs (Intel Xeon)."]}}